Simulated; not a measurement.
{"series": "Responses to fields and strains: Fluorite oxides with 2 Ni on cation sites and 2 anion vacancies, in a cell of 32 formula units, stress-free", "what_changes": "the host", "about": "These values are gathered from the members' own records, and the series may have further members that aren't given here. A pair of members is compared in the methods that have both. The methods disagree on it if two put it in opposite orders, each by more than any stated margin, and it's otherwise too close to tell if one is within that margin. Signs are counted likewise. A percentage is null where the mean size is within the margin. Agreement between methods doesn't show that they're right.", "quantities": [{"quantity": "the polar phase's mean static permittivity", "methods_and_checks": ["DFT, for one domain at 0 K, from structures that the learned potential PET-MAD proposed. Each functional has its own relaxations. Against measurements, the static permittivity of stress-free cells in r²SCAN+rVV10 had errors of −31 to +145% (8 values) in HfO2 and its alloys and −11 to +27% (6 values) in ZrO2 and its alloys."], "members": [{"member": "HfO2", "note": "Its own record lists a doubt. In LDA the polar phase's gap is under 0.6 eV, where a functional's error in the gap can weigh heavily on the responses.", "r²SCAN+rVV10": 20.5, "r²SCAN": 21.1, "PBEsol": 21.8, "LDA": 20.8, "HSE06": 20.4}, {"member": "Hf0.5Zr0.5O2", "note": "Its own record lists a doubt. In LDA the polar phase's gap is under 0.6 eV, where a functional's error in the gap can weigh heavily on the responses.", "r²SCAN+rVV10": 22.9, "r²SCAN": 23.4, "PBEsol": 24.0, "LDA": 23.0, "HSE06": 22.5}, {"member": "ZrO2", "note": "Its own record lists a doubt. In LDA the polar phase's gap is under 0.6 eV, where a functional's error in the gap can weigh heavily on the responses.", "r²SCAN+rVV10": 26.8, "r²SCAN": 26.9, "PBEsol": 27.2, "LDA": 27.6, "HSE06": 25.7}], "agreement": {"margin": 0.3, "all methods": {"on_each_member's_sign": {"agree": 3, "disagree": 0}, "on_each_pair's_order": {"agree": 3, "disagree": 0}}, "r²SCAN against r²SCAN+rVV10": {"on_each_member's_sign": {"agree": 3, "disagree": 0}, "on_each_pair's_order": {"agree": 3, "disagree": 0}, "mean_difference": 0.4, "mean_absolute_difference_as_percent_of_the_mean_size": 1.7, "mean_absolute_difference_in_changes_between_members_as_percent_of_their_mean_size": 7.9}, "PBEsol against r²SCAN+rVV10": {"on_each_member's_sign": {"agree": 3, "disagree": 0}, "on_each_pair's_order": {"agree": 3, "disagree": 0}, "mean_difference": 0.933, "mean_absolute_difference_as_percent_of_the_mean_size": 4.0, "mean_absolute_difference_in_changes_between_members_as_percent_of_their_mean_size": 14.3}, "LDA against r²SCAN+rVV10": {"on_each_member's_sign": {"agree": 3, "disagree": 0}, "on_each_pair's_order": {"agree": 3, "disagree": 0}, "mean_difference": 0.4, "mean_absolute_difference_as_percent_of_the_mean_size": 1.7, "mean_absolute_difference_in_changes_between_members_as_percent_of_their_mean_size": 11.1}, "HSE06 against r²SCAN+rVV10": {"on_each_member's_sign": {"agree": 3, "disagree": 0}, "on_each_pair's_order": {"agree": 3, "disagree": 0}, "mean_difference": -0.533, "mean_absolute_difference_as_percent_of_the_mean_size": 2.3, "mean_absolute_difference_in_changes_between_members_as_percent_of_their_mean_size": 15.9}}}, {"quantity": "the polar phase's e33, in C/m²", "methods_and_checks": ["DFT, for one domain at 0 K, from structures that the learned potential PET-MAD proposed. Each functional has its own relaxations. Signs are for an axis along the polarisation, as counted from the fluorite structure. This quantity wasn't checked against measurements in HfO2 or ZrO2."], "members": [{"member": "HfO2", "note": "Its own record lists a doubt. In LDA the polar phase's gap is under 0.6 eV, where a functional's error in the gap can weigh heavily on the responses.", "PBEsol": -0.86, "LDA": -0.97, "HSE06": -0.8}, {"member": "Hf0.5Zr0.5O2", "note": "Its own record lists a doubt. In LDA the polar phase's gap is under 0.6 eV, where a functional's error in the gap can weigh heavily on the responses.", "r²SCAN": -0.76, "PBEsol": -0.85, "LDA": -0.96, "HSE06": -0.75}, {"member": "ZrO2", "note": "Its own record lists a doubt. In LDA the polar phase's gap is under 0.6 eV, where a functional's error in the gap can weigh heavily on the responses.", "r²SCAN": -0.78, "PBEsol": -0.91, "LDA": -0.77, "HSE06": -0.76}]}, {"quantity": "the polar phase's d33 with its plane clamped, in pm/V", "methods_and_checks": ["DFT, for one domain at 0 K, from structures that the learned potential PET-MAD proposed. Each functional has its own relaxations. Signs are for an axis along the polarisation, as counted from the fluorite structure. This quantity wasn't checked against measurements in HfO2 or ZrO2."], "members": [{"member": "HfO2", "note": "Its own record lists a doubt. In LDA the polar phase's gap is under 0.6 eV, where a functional's error in the gap can weigh heavily on the responses.", "r²SCAN": -1.99, "PBEsol": -2.28, "LDA": -2.45}, {"member": "Hf0.5Zr0.5O2", "note": "Its own record lists a doubt. In LDA the polar phase's gap is under 0.6 eV, where a functional's error in the gap can weigh heavily on the responses.", "r²SCAN": -1.95, "PBEsol": -2.29, "LDA": -2.47, "HSE06": -1.88}, {"member": "ZrO2", "note": "Its own record lists a doubt. In LDA the polar phase's gap is under 0.6 eV, where a functional's error in the gap can weigh heavily on the responses.", "r²SCAN": -2.04, "PBEsol": -2.49, "LDA": -1.74, "HSE06": -1.95}]}, {"quantity": "the tetragonal phase's mean static permittivity", "methods_and_checks": ["DFT, for one domain at 0 K, from structures that the learned potential PET-MAD proposed. Each functional has its own relaxations. Against measurements, the static permittivity of stress-free cells in r²SCAN+rVV10 had errors of −31 to +145% (8 values) in HfO2 and its alloys and −11 to +27% (6 values) in ZrO2 and its alloys."], "members": [{"member": "HfO2", "note": "In every method the tetragonal cell has distorted with the cell's own period, and only 53% of the Hf and Zr that could have eight bonds keep them. That can halve its permittivity.", "r²SCAN+rVV10": 30.9, "r²SCAN": 46.3, "PBEsol": 35.4, "LDA": 28.2, "HSE06": 45.8}, {"member": "Hf0.5Zr0.5O2", "note": "In r²SCAN+rVV10, r²SCAN, PBEsol and HSE06 the tetragonal cell has distorted with the cell's own period, and only 44 to 71% of the Hf and Zr that could have eight bonds keep them. That can halve its permittivity.", "r²SCAN+rVV10": 37.0, "r²SCAN": 31.6, "PBEsol": 34.8, "LDA": 35.1, "HSE06": 30.4}, {"member": "ZrO2", "note": "In HSE06 the tetragonal cell has distorted with the cell's own period, and only 53% of the Hf and Zr that could have eight bonds keep them. That can halve its permittivity. The other methods are in a less distorted form.", "r²SCAN+rVV10": 38.2, "r²SCAN": 40.3, "PBEsol": 41.0, "LDA": 36.3, "HSE06": 33.4}], "agreement": {"margin": 0.3, "all methods": {"on_each_member's_sign": {"agree": 3, "disagree": 0}, "on_each_pair's_order": {"agree": 1, "disagree": 2}}, "r²SCAN against r²SCAN+rVV10": {"on_each_member's_sign": {"agree": 3, "disagree": 0}, "on_each_pair's_order": {"agree": 1, "disagree": 2}, "mean_difference": 4.03, "mean_absolute_difference_as_percent_of_the_mean_size": 21.6, "mean_absolute_difference_in_changes_between_members_as_percent_of_their_mean_size": 284.9}, "PBEsol against r²SCAN+rVV10": {"on_each_member's_sign": {"agree": 3, "disagree": 0}, "on_each_pair's_order": {"agree": 2, "disagree": 1}, "mean_difference": 1.7, "mean_absolute_difference_as_percent_of_the_mean_size": 9.0, "mean_absolute_difference_in_changes_between_members_as_percent_of_their_mean_size": 91.8}, "LDA against r²SCAN+rVV10": {"on_each_member's_sign": {"agree": 3, "disagree": 0}, "on_each_pair's_order": {"agree": 3, "disagree": 0}, "mean_difference": -2.17, "mean_absolute_difference_as_percent_of_the_mean_size": 6.1, "mean_absolute_difference_in_changes_between_members_as_percent_of_their_mean_size": 11.0}, "HSE06 against r²SCAN+rVV10": {"on_each_member's_sign": {"agree": 3, "disagree": 0}, "on_each_pair's_order": {"agree": 1, "disagree": 2}, "mean_difference": 1.17, "mean_absolute_difference_as_percent_of_the_mean_size": 24.8, "mean_absolute_difference_in_changes_between_members_as_percent_of_their_mean_size": 294.5}}}, {"quantity": "the monoclinic phase's mean static permittivity", "methods_and_checks": ["DFT, for one domain at 0 K, from structures that the learned potential PET-MAD proposed. Each functional has its own relaxations. Against measurements, the static permittivity of stress-free cells in r²SCAN+rVV10 had errors of −31 to +145% (8 values) in HfO2 and its alloys and −11 to +27% (6 values) in ZrO2 and its alloys."], "members": [{"member": "HfO2", "note": "Its own record lists a doubt. In LDA the monoclinic phase's gap is under 0.6 eV, where a functional's error in the gap can weigh heavily on the responses.", "r²SCAN+rVV10": 16.5, "r²SCAN": 16.9, "PBEsol": 17.6, "LDA": 17.0, "HSE06": 16.3}, {"member": "Hf0.5Zr0.5O2", "note": "Its own record lists a doubt. In LDA the monoclinic phase's gap is under 0.6 eV, where a functional's error in the gap can weigh heavily on the responses.", "r²SCAN+rVV10": 17.6, "r²SCAN": 18.0, "PBEsol": 18.7, "LDA": 17.9, "HSE06": 17.4}, {"member": "ZrO2", "note": "Its own record lists a doubt. In LDA the monoclinic phase's gap is under 0.6 eV, where a functional's error in the gap can weigh heavily on the responses.", "r²SCAN+rVV10": 18.8, "r²SCAN": 19.3, "PBEsol": 19.9, "LDA": 18.9, "HSE06": 18.6}], "agreement": {"margin": 0.2, "all methods": {"on_each_member's_sign": {"agree": 3, "disagree": 0}, "on_each_pair's_order": {"agree": 3, "disagree": 0}}, "r²SCAN against r²SCAN+rVV10": {"on_each_member's_sign": {"agree": 3, "disagree": 0}, "on_each_pair's_order": {"agree": 3, "disagree": 0}, "mean_difference": 0.433, "mean_absolute_difference_as_percent_of_the_mean_size": 2.5, "mean_absolute_difference_in_changes_between_members_as_percent_of_their_mean_size": 4.3}, "PBEsol against r²SCAN+rVV10": {"on_each_member's_sign": {"agree": 3, "disagree": 0}, "on_each_pair's_order": {"agree": 3, "disagree": 0}, "mean_difference": 1.1, "mean_absolute_difference_as_percent_of_the_mean_size": 6.2, "mean_absolute_difference_in_changes_between_members_as_percent_of_their_mean_size": 0.0}, "LDA against r²SCAN+rVV10": {"on_each_member's_sign": {"agree": 3, "disagree": 0}, "on_each_pair's_order": {"agree": 3, "disagree": 0}, "mean_difference": 0.3, "mean_absolute_difference_as_percent_of_the_mean_size": 1.7, "mean_absolute_difference_in_changes_between_members_as_percent_of_their_mean_size": 17.4}, "HSE06 against r²SCAN+rVV10": {"on_each_member's_sign": {"agree": 3, "disagree": 0}, "on_each_pair's_order": {"agree": 3, "disagree": 0}, "mean_difference": -0.2, "mean_absolute_difference_as_percent_of_the_mean_size": 1.1, "mean_absolute_difference_in_changes_between_members_as_percent_of_their_mean_size": 0.0}}}]}